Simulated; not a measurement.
{"formula": "Ca3SbAs", "space_group": "Pmmn", "property": "Raman spectrum", "method": {"name": "harmonic modes at Γ, from force constants by displacements in r²SCAN+rVV10, and Born charges and Raman tensors by perturbation theory in r²SCAN, with Placzek's formula for a powder's areas at 532 nm and 300 K, off resonance", "program": "The DFT code, with our own scripts for the modes, their symmetries and their areas", "known_error": "In our tests on 40 insulators, half of 110 measured Raman lines were met within 1.4%, and nine in ten within 7%; the line of largest area was the one that is measured strongest in 8 of 10 crystals (whose spectra we took from memory), and no efficiency was set against a measured one."}, "notes": ["Strongest means of largest area. Widths aren't calculated, and a narrow line may stand taller.", "Only a few kinds of bond are examined in naming a mode's motion, so it may also stretch others.", "The values leave out spin–orbit coupling.", "The remaining notes are on the crystal's structure and ground state.", "Without spin–orbit coupling, a narrow gap in r²SCAN+rVV10 of a compound of Sb, Te, Hg or Tl can be too wide as well as too narrow."], "caution": "Some of these results are doubtful; see the notes after them.", "structure": {"origin_choice": 2, "cell": {"a": 4.525, "b": 7.194, "c": 9.097}, "sites": [["Ca", "2a", 0.25, 0.25, 0.0707], ["Ca", "4e", 0.25, 0.0124, 0.6632], ["Sb", "2b", 0.25, 0.75, 0.1505], ["As", "2a", 0.25, 0.25, 0.3941]], "relaxed_in": "r²SCAN+rVV10", "starting_structure": "a calculated one from the Alexandria database"}, "values": {"lines_allowed_by_symmetry": 15, "strongest_line_cm-1": 142, "strongest_line_percent_of_area": 20, "strongest_line_efficiency_1e-9_per_cm_per_sr": 970, "total_efficiency_1e-9_per_cm_per_sr": 4700, "lines": [{"frequency_cm-1": 45, "symmetry": "B3g", "area_percent_of_strongest": null, "kinetic_energy_and_motion": "Ca 53%, Sb 43%"}, {"frequency_cm-1": 78, "symmetry": "Ag", "area_percent_of_strongest": 66, "kinetic_energy_and_motion": "Sb 76%"}, {"frequency_cm-1": 81, "symmetry": "B3g", "area_percent_of_strongest": 94, "kinetic_energy_and_motion": "Ca 61%, Sb 36%"}, {"frequency_cm-1": 90, "symmetry": "B2g", "area_percent_of_strongest": "<1", "kinetic_energy_and_motion": "Sb 73%, Ca 19%"}, {"frequency_cm-1": 104, "symmetry": "B2g", "area_percent_of_strongest": "<1", "kinetic_energy_and_motion": "As 63%, Ca 27%"}, {"frequency_cm-1": 124, "symmetry": "B3g", "area_percent_of_strongest": 23, "kinetic_energy_and_motion": "Ca 51%, As 28%, Sb 21%; stretches Ca–Sb"}, {"frequency_cm-1": 142, "symmetry": "Ag", "area_percent_of_strongest": 100, "kinetic_energy_and_motion": "As 77%"}, {"frequency_cm-1": 157, "symmetry": "B1g", "area_percent_of_strongest": 4, "kinetic_energy_and_motion": "Ca 100%; stretches Ca–As and Ca–Sb"}, {"frequency_cm-1": 160, "symmetry": "B3g", "area_percent_of_strongest": 2, "kinetic_energy_and_motion": "Ca 62%, As 37%; stretches Ca–As"}, {"frequency_cm-1": 179, "symmetry": "B2g", "area_percent_of_strongest": 1, "kinetic_energy_and_motion": "Ca 72%, As 27%; stretches Ca–As"}, {"frequency_cm-1": 182, "symmetry": "B3g", "area_percent_of_strongest": 22, "kinetic_energy_and_motion": "Ca 72%, As 28%; stretches Ca–As"}, {"frequency_cm-1": 196, "symmetry": "Ag", "area_percent_of_strongest": 25, "kinetic_energy_and_motion": "Ca 99%; stretches Ca–As"}, {"frequency_cm-1": 204, "symmetry": "Ag", "area_percent_of_strongest": 41, "kinetic_energy_and_motion": "Ca 89%; stretches Ca–Sb"}, {"frequency_cm-1": 208, "symmetry": "B2g", "area_percent_of_strongest": 16, "kinetic_energy_and_motion": "Ca 82%, Sb 16%; stretches Ca–Sb"}, {"frequency_cm-1": 247, "symmetry": "Ag", "area_percent_of_strongest": 96, "kinetic_energy_and_motion": "Ca 91%; stretches Ca–As"}], "optical_modes_by_where_symmetry_allows_them": {"Raman": "5Ag + B1g + 4B2g + 5B3g", "infrared": "4B1u + 4B2u + 3B3u", "neither Raman nor infrared": "Au"}, "mean_electronic_permittivity": 8.39}, "ground_state": {"method": "r²SCAN+rVV10", "program": "dft", "energy_above_hull_meV_per_atom": 6, "magnetic_order": "none"}, "notes_on_the_results": {"notes": ["Its lines under 50 cm⁻¹ aren't counted among the strongest, in the shares or in the efficiencies. They lie close to the laser's own line, and their areas go nearly as the inverse square of an unsure frequency. As calculated, and in percent of the strongest line above 50 cm⁻¹, the area is 6 at 45 cm⁻¹.", "The line at 247 cm⁻¹ is 96% as strong as the strongest, so a small error could make them change places.", "In the vibration at 142 cm⁻¹, with the largest move of an atom taken as 0.1 Å, the first-order changes of length include −0.07 to +0.07 Å for Ca–As (2.94 to 2.99 Å long, and changing most at 2.94) and −0.01 to +0.04 Å for Ca–Sb (3.03 to 3.30 Å long, and changing most at 3.03).", "For the three strongest lines above 50 cm⁻¹, the sites with at least 15% of the kinetic energy are: As (77%) in the Ag line at 142 cm⁻¹; Ca2 (51%) and Ca1 (40%) in the Ag line at 247 cm⁻¹; Ca1 (48%) and Sb (36%) in the B3g line at 81 cm⁻¹. An element's sites are numbered in the structure's order.", "With a least direct gap of only 1.02 eV in r²SCAN+rVV10, the Raman strengths are rough, and in our test a gap of 1.2 eV gave ZnO the wrong strongest line. They grow fast as a gap narrows, so any error in the gap shows in them, and a laser of 2.33 eV that is near the real gap, or above it, gives other strengths, by resonance.", "The lowest frequency is too near zero to tell whether the crystal would distort, since for such a vibration a real one under 20 cm⁻¹ can't be told from an imaginary one.", "An imaginary mode, B2u at 16i cm⁻¹, isn't Raman-active, and so isn't among the lines.", "Its harmonic spectrum, by frozen waves, has a mode of 16i cm⁻¹ at Γ, so the crystal may distort at 0 K, and all of this is for the undistorted structure."]}, "run_times": {"this_property": ["r²SCAN+rVV10 finite-difference Γ-point phonons with their ground state, 2 runs (10 atoms): 69 s (90 k-points) and 4.9 min (320 k-points) on 16 vCPUs (Intel Xeon).", "r²SCAN DFPT permittivity and Born charges with their ground state (10 atoms, 90 k-points, further k-points of its own for the field's response): 42 s on 16 vCPUs (AMD EPYC).", "r²SCAN DFPT Raman tensors and χ⁽²⁾ with their ground state (10 atoms, 60 k-points, 350-point k-mesh for the density and further k-points of its own for the field's response): 6.0 min on 16 vCPUs (Intel Xeon).", "Together these used 3.4 vCPU-hours."]}}